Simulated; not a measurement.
{"formula": "TlC6OF5", "space_group": "P-1", "property": "relaxed structure and formation energy", "method": {"name": "r²SCAN+rVV10", "program": "our DFT code", "known_error": "On crystals of molecules or chains in our tests, it missed measured formation enthalpies by 0.07 eV per atom and volumes by 3% on average; but in 131 F-rich crystals, r²SCAN+rVV10, mostly without a U, made every volume smaller than the measured one, by 6% on average. Its competing phases and elements may have used any of our builds. Put on one zero, their energies agreed within 0.13 meV per atom in nine of ten, but about one magnetic run in fifty ended in another state."}, "notes": ["A learned potential took the relaxation's first steps, and DFT finished it. No distortion of lower symmetry was looked for, except any that an order of spins or orbitals brings, so the crystal may be unstable against one.", "The values with spin–orbit coupling rest on a further run, with no atom moved. All the others leave it out. In our tests on six compounds, our DFT code and VASP differed by 0.01 eV per atom on average in the coupling's effect on the formation energy.", "The hull is built from a list of measured and predicted phases of these elements, in the same method. Most of those were relaxed by a learned potential and then loosely by DFT, which in a few left the potential's cell as it was.", "Without spin–orbit coupling, which lowers free atoms of Tl, Pb, Bi and Po, the cohesive energy is too high.", "A label such as C1 counts that element's sites, in the structure's order.", "The formation energy is relative to hcp Tl, graphite, O₂ molecules and F₂ molecules.", "Our list of phases has no other structure of this formula, so none was compared.", "The gap in r²SCAN+rVV10 is typically 20 to 30% too narrow, by our tests."], "structure": {"cell": {"a": 4.161, "b": 8.913, "c": 9.683, "alpha": 109.17, "beta": 102.21, "gamma": 88.6}, "sites": [["Tl", "2i", 0.1975, 0.344, 0.3215], ["C", "2i", 0.0097, 0.8825, 0.3057], ["C", "2i", 0.0241, 0.2258, 0.6232], ["C", "2i", 0.2023, 0.1278, 0.8288], ["C", "2i", 0.2679, 0.3501, 0.6801], ["C", "2i", 0.4462, 0.2485, 0.8895], ["C", "2i", 0.4768, 0.3555, 0.8164], ["O", "2i", 0.2927, 0.454, 0.6127], ["F", "2i", 0.1715, 0.0232, 0.8979], ["F", "2i", 0.1918, 0.7869, 0.5063], ["F", "2i", 0.252, 0.9959, 0.3648], ["F", "2i", 0.2789, 0.5309, 0.1214], ["F", "2i", 0.3446, 0.7394, 0.9811]], "relaxed_in": "r²SCAN+rVV10", "before_relaxation": {"source": "a measured one from the Crystallography Open Database", "space_group": "P-1", "cell": {"a": 4.182, "b": 9.209, "c": 9.71, "alpha": 107.05, "beta": 101.88, "gamma": 90.84}, "sites": [["Tl", "2i", 0.1892, 0.3542, 0.3278], ["C", "2i", 0.004, 0.8812, 0.3047], ["C", "2i", 0.023, 0.2263, 0.6264], ["C", "2i", 0.2073, 0.1275, 0.8262], ["C", "2i", 0.2605, 0.3493, 0.6823], ["C", "2i", 0.4396, 0.2471, 0.8865], ["C", "2i", 0.4668, 0.3549, 0.8162], ["O", "2i", 0.2827, 0.453, 0.6154], ["F", "2i", 0.1796, 0.0215, 0.8939], ["F", "2i", 0.1928, 0.787, 0.5008], ["F", "2i", 0.2413, 0.9961, 0.3643], ["F", "2i", 0.2939, 0.5323, 0.1223], ["F", "2i", 0.351, 0.7422, 0.9856]]}}, "values": {"formation_energy_eV_per_atom": -0.877, "energy_above_hull_meV_per_atom": 357, "cohesive_energy_eV_per_atom": 5.18, "band_gap_eV": 2.74, "gap_is_direct": false, "least_direct_gap_eV": 2.86, "density_g_per_cm3": 3.89, "volume_Å3_per_atom": 12.74, "magnetic_order": "none", "formation_energy_with_spin_orbit_eV_per_atom": -0.863, "band_gap_with_spin_orbit_eV": 2.67, "least_direct_gap_with_spin_orbit_eV": 2.79, "dimensions_of_bonding": 1, "is_polar": false, "nearest_neighbours_Å": {"C–O": 1.31, "C–F": 1.34, "Tl–O": 2.61}, "neighbours": {"Tl": "3 O (1 at 2.61, 1 at 2.65 and 1 at 2.72 Å) [TlO₃, with angles of 74, 79 and 102°]", "C1, C2, C3, C5 and C6": "1 F at 1.34 to 1.35 Å and 2 C at 1.38 to 1.41 Å", "C4": "1 O at 1.31 Å and 2 C at 1.41 Å", "O": "1 C at 1.31 Å and 3 Tl (1 at 2.61, 1 at 2.65 and 1 at 2.72 Å)", "F1, F2, F3, F4 and F5": "1 C at 1.34 to 1.35 Å"}, "shortest_distances_of_other_pairs_Å": {"Tl–F": 3.01}, "lowest_mixture_of_other_formulas": [{"formula": "CF4", "space_group": "C2/c", "share_of_atoms": 0.385, "formation_energy_eV_per_atom": -2.036, "structure_is_from": "the Materials Project"}, {"formula": "C", "share_of_atoms": 0.346}, {"formula": "TlF", "space_group": "Pbcm", "share_of_atoms": 0.154, "formation_energy_eV_per_atom": -1.889, "structure_is_from": "the Materials Project"}, {"formula": "CO2", "space_group": "Pa-3", "share_of_atoms": 0.115, "formation_energy_eV_per_atom": -1.384, "structure_is_from": "the Materials Project"}], "energy_above_that_mixture_meV_per_atom": 357}, "measured": ["Measured at 213 K: a = 4.182 Å, b = 9.209 Å, c = 9.710 Å, α = 107.05°, β = 101.88° and γ = 90.84° (Childress et al., Inorganic Chemistry, 2006; COD 4331552). The relaxed volume is 5.0% smaller. In the measured cell, the relaxed fractional coordinates put every atom within 0.11 Å of its measured place.", "Measured: volume 13.41 Å³/atom (213 K, diffraction)."], "notes_on_the_results": {"notes": ["Its volume ends 5% smaller than in the measured structure from which it began. The calculation leaves out thermal and zero-point expansion.", "Through its 3 O, Tl shares edges with 2 Tl, and corners with 2 Tl (Tl–O–Tl 102°). That count leaves out C and F.", "The strongest bonds, judged by their lengths, form chains, and the shortest contact between those is F–F at 2.81 Å.", "No moments survive from a start with parallel spins.", "The band gap is indirect, from the zone-boundary point k = (0.5, 0, 0) to the zone-boundary point k = (0, 0.5, −0.5). The least direct gap lies at the zone-boundary point k = (0, 0.5, −0.5). Here k is in the reciprocal axes of the conventional cell."]}, "run_times": {"relaxation_and_ground_state": ["The learned potential PET-MAD, first guess at the structure, which DFT may not use (26 atoms): 17 s on 4 vCPUs (AMD EPYC).", "Our DFT code, r²SCAN+rVV10 single point (26 atoms, 30 k-points, spin-polarised): 10 s on 16 vCPUs (AMD EPYC).", "Our DFT code, r²SCAN+rVV10 single point (26 atoms, 20 k-points): 10 s on 4 vCPUs (AMD EPYC).", "Our DFT code, r²SCAN+rVV10 relaxation, 3 runs (26 atoms): from 9 s (36 k-points, 2 steps) to 18 s (128 k-points, 2 steps) on 16 vCPUs (AMD EPYC), summing to 44 s.", "Our DFT code, r²SCAN+rVV10 single point with band energies, 3 runs (26 atoms, 36 k-points): from 9 s (bands at 30 k-points) to 17 s (bands at 128 k-points) on 16 vCPUs (AMD EPYC), summing to 35 s.", "Our DFT code, r²SCAN+rVV10+SOC single point with band energies (26 atoms, 20 k-points, bands at 13 k-points): 15 s on 16 vCPUs (AMD EPYC).", "Together these used 30 vCPU-minutes."]}}